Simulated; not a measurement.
{"defect": "a dangling bond on Si, backed by two N and one O", "passivant": "Sb in place of the Si", "place": "3.4 Å into the amorphous Si₂N₂O from interface 2, Si(001) under Si₂N₂O", "stack": "Si₂N₂O on Si(001)", "series": ["one dangling bond's passivants (at H176, a dangling bond on Si, backed by two N and one O) in a stack of Si₂N₂O on Si(001), by the passivant", "Sb in place of the Si on the dangling bonds in a stack of Si₂N₂O on Si(001)"], "model": "The clean cell has 244 atoms and is 11.5 × 11.5 Å in the plane. It repeats 18 Å of Si and 10 Å of amorphous Si₂N₂O, with no vacuum. In the plane the Si has r²SCAN's lattice constant (a = 5.444 Å). The film is one small, fully bonded network of about 2.9 g/cm³, which stands in for the glass. The channel's atoms with one, two and three bonds to O or N number 2, 6 and 1 at interface 1, and 2, 6 and 1 at interface 2. The cell is one of 48 networks that were annealed by switching bonds under a model of springs, with eight H atoms on chosen sorts of site. The learned potential PET-MAD relaxed the lowest, and r²SCAN chose among eight for a low energy, a clean gap, a small field in the channel and a usual density. The first choice broke bonds as it aged, and this is a later one. The cell was aged until 47 anneals and pushes with PET-MAD proposed nothing that r²SCAN put 0.01 eV lower. r²SCAN then relaxed its atoms and its period. A real interface has many local structures, and this is only one.", "method": "Plane-wave PAW DFT in our DFT code, with waves that fade out about a cutoff of 510 eV and end at 561, the one k-point (¼, ¼, ¼) and 0.01 eV of Gaussian smearing. The meta-GGA r²SCAN and the screened hybrid HSE06 each relaxed all the atoms, at a fixed lattice. The learned potential PET-MAD, which knows no charge, relaxed 12 starts of the bare defect and 14 with the passivant, and proposed their forms. Rough neutral single points, and then the relaxed states' orbitals, suggested which charges could be stable with the Fermi level between about -1.6 and 2.7 eV on HSE06's scale below. No charge past ±4 was tried, nor past ±2 in a cell that differs from the clean one only by an O atom or an added H. r²SCAN relaxed the likeliest forms, and any that were built by rule, with the charge +1, 0 or −1 when bare and 0, −1 or −2 with the passivant. HSE06 relaxed the lowest of them, and further starts. Each charge's lowest state was then solved again with a free spin and a search for lower electronic states. A charge counts only if it stays at the defect, and its periodic images are removed by this study's own solution of Komsa and Pasquarello's model for layered dielectrics. The single points are only of the charges that HSE06 holds. So small a cell can't show a shallow level. A layer's band edges are calculated apart, in the same functional on a k-mesh, and lined up by the potential at its inner atoms. They are the bulk material's, and lack a thin layer's confinement, though a monolayer's are those of the lone sheet. A crystal's have r²SCAN's shift from spin–orbit coupling, which nothing else has, and a glass's lie in the tails of its bands. No energy has vibrations or temperature.", "known_errors": "Against 10 measured activation energies of H₂'s reaction with dangling bonds and of the H's loss, with zero-point terms, HSE06 was 0.35 eV off on average (16% of their size). That missed our marks, but beat predicting no change between like cases. The others' mean misses were: HISS 0.36 eV (17%), r²SCAN 0.39 eV (18%). At the Si and Ge of a channel, its barriers counted from H₂ in the gas were on average 0.33 eV too low (21%), and its energies to free an H atom 0.48 eV too high (18%). Some of the measured barriers count from H₂ dissolved in the oxide, which could move that first error by 0.1 eV (6%) either way. Those are all in Si, SiGe, SiC or SiO₂, and no other material's, passivant's or step's energy was checked. r²SCAN's anharmonic X–H stretches were on average 2.6% from 12 measured ones, some of them on free surfaces. That failed our check, as it did no better between like cases than predicting no change. Against 10 measured levels of dangling bonds at Si and SiC under SiO₂, HSE06 was 0.58 eV off on average (28% of the gap). That failed our check, as it did no better between like cases than predicting no change. On Si its +1/0 levels were on average 0.31 eV too low (28%), and its 0/−1 levels 0.13 eV too high (12%). On SiC those of a C adatom over a second-layer C, which may not be the measured centre, were 2.01 eV too high (62%). Against 46 measured levels of main-group defects in bulk crystals, placed in the middle of such stacks' channels, HSE06 gave a value for 43, and was 0.13 eV off on average (7% of the gap). That missed our marks, but beat predicting no change between like cases. Against 24 measured levels of transition metals placed likewise, HSE06 was 0.18 eV off on average (13% of the gap). That passed our check. Against 9 measured levels in insulators, which are less surely assigned, HSE06 gave a value for 7, and was 0.54 eV off on average (8% of the insulator's calculated gap), mostly too low. That missed our marks, but beat predicting no change between like cases. Against 36 measured valence offsets at insulators, HSE06 was 0.73 eV off on average (36% of their size), mostly too low. That missed our marks, but beat predicting no change between like cases. HSE06's isotropic hyperfine couplings were a median of 22% from 9 measured ones. That missed our marks, but beat predicting no change between like cases. A 4×4 k-mesh moved r²SCAN's formation energies of seven defects by up to 0.03 eV (about 1%) in a stack on Si that is 12 Å wide, and a Si vacancy's by 0.18 eV (about 5%) in one of 11 Å. The search for forms had one round unless the method says two, and it can miss a lower one, above all in a glass. After one round, a harder search put some charge over 0.1 eV lower in r²SCAN in 18 of 70 random defects, by 0.55 eV on average (19% of those formation energies) and up to 1.3. After two, a third round did so in 8 of 50 others, by 0.47 eV on average (23% of those formation energies) and up to 1.0. A state with fewer than two unpaired electrons had our DFT code's light search for lower electronic states, and its standard one lowered none of 180 such states. In 139 defects, VASP's r²SCAN levels on the same structures differed by 0.02 eV on average (0.8% of the first layer's HSE06 gap). In 73 cases drawn at random, a wider search from another seed found a passivated form over 0.1 eV lower in r²SCAN for 21, by up to 3.44 eV (74% of its binding energy). In 69 cases, VASP's r²SCAN binding energy on the same structures differed by 0.03 eV on average (0.5%).", "notes": ["Bare: The defect may have further levels in its own layer's wider gap, since a charge whose orbital lies in the bands of Si can't be kept on it here.", "Bare: At a level outside the gap of Si, one of the two charges would in time give its carrier to those bands. It stays at the defect here, since this thin cell's gap is wider or its own atoms hold it.", "With the passivant: Other charges were tried only in r²SCAN, which gave none that HSE06 took up. This cell can't show a shallow level.", "With the passivant: The defect may have further levels in its own layer's wider gap, since a charge whose orbital lies in the bands of Si can't be kept on it here.", "Bare: In a separate study of the same states, a cell of twice the area moved HSE06's level 0/−1 by -0.14 eV (12% of the gap). So the levels aren't converged to better than that."], "conventions": "Edges, levels and orbitals count from each functional's own valence edge of Si, where that layer comes nearest to the bare defect. A built-in field makes that edge vary with depth, which moves any energy that changes the charge. A binding energy is what it takes to remove the passivant, and a reaction energy is negative where passivation gives energy off. A solid element has its r²SCAN structure, a dense k-mesh, and no spin unless it's Cr, Mn, Fe, Co or Ni. An energy at an edge or at mid-gap has the Fermi level there in Si, and each defect in its lowest held charge. Atoms keep their numbers in the clean stack, added ones follow those, and z runs across the layers. Each near atom is at its periodic image nearest the defect, so a bond may cross the cell's edge. An IAO charge is an atom's charge in our DFT code's intrinsic atomic orbitals.", "band_edges_eV": {"HSE06": {"Si": {"valence": 0.0, "conduction": 1.13}, "amorphous Si₂N₂O": {"valence": -1.66, "conduction": 3.35}}, "HISS": {"Si": {"valence": 0.0, "conduction": 1.41}, "amorphous Si₂N₂O": {"valence": -1.96, "conduction": 3.93}}, "TASK": {"Si": {"valence": 0.0, "conduction": 1.0}, "amorphous Si₂N₂O": {"valence": -1.54, "conduction": 3.76}}, "r²SCAN": {"Si": {"valence": 0.0, "conduction": 0.76}, "amorphous Si₂N₂O": {"valence": -1.3, "conduction": 2.77}}, "G₀W₀ from HSE06, in the bulk crystal, on HSE06's scale, with no like correction to the defect's levels": {"known_error": "G₀W₀'s edges aren't shown to be better than the hybrids'. It has no vertex terms or vibrations, its gap of Si is 1.41 eV, or 26% over the 1.12 measured at room temperature, and a start from r²SCAN made seven crystals' gaps 6 to 15% narrower.", "Si": {"valence": -0.55, "conduction": 0.86}}}, "reaction_energy_at_mid-gap_eV": {"exchanging atoms with rhombohedral Sb and Si": {"HSE06": 2.87, "HISS": 3.11, "r²SCAN": 2.6}}, "effect on the gap of Si": {"bare, it has the charge +1 across the gap, as a fixed charge or an ionised donor; with the passivant, it is neutral across the gap": ["HSE06", "HISS", "r²SCAN"]}, "lowest_held_charges_as_the_Fermi_level_rises_through_that_gap": {"bare": {"HSE06": ["+1"], "HISS": ["+1"], "TASK": ["+1"], "r²SCAN": ["+1"]}, "passivated": {"HSE06": ["0"], "HISS": ["0"], "r²SCAN": ["0"]}}, "charge_transition_levels_eV": {"bare": {"+1/0, which are never the lowest together in HSE06": {"HSE06": 1.79, "HISS": 1.99, "TASK": 1.58, "r²SCAN": 1.35}, "+1/−1": {"HSE06": 1.62, "HISS": 1.93, "TASK": 1.48, "r²SCAN": 1.27}}, "passivated": "No deep level was found."}, "agreement_of_the_functionals": {"all_give_the_reaction_with_the_elements_one_sign": true, "all_give_one_effect_on_the_gap": true}, "bare_at_mid-gap_in_HSE06": [{"charge": "+1", "net_spin_moment_mu_B": 0, "atoms": [{"atom": "Si175", "bonds_angstrom": {"N151": 1.644, "O232": 1.66, "N160": 1.718, "N162": 1.849}, "bond_angles_degrees": [87.7, 91.8, 114.7, 114.8, 120.2, 121.2], "iao_charge": 1.61, "iao_charge_in_the_clean_stack": 1.38}], "new_bonds_angstrom": {"N162–Si175": 1.85}, "largest_move_of_a_host_atom_angstrom": {"within 5 Å": 0.67, "beyond": 0.11}, "included_correction_for_periodic_images_eV": 0.12}], "passivated_in_HSE06": [{"charge": "0", "net_spin_moment_mu_B": 0, "atoms": [{"atom": "Sb245", "bonds_angstrom": {"O232": 2.014, "N151": 2.057, "N160": 2.08}, "bond_angles_degrees": [87.9, 104.6, 110.5], "iao_charge": 1.39}], "new_bonds_angstrom": {"N151–Sb245": 2.06, "N160–Sb245": 2.08, "O232–Sb245": 2.01}, "largest_move_of_a_host_atom_angstrom": {"within 5 Å": 0.4, "beyond": 0.12}, "included_correction_for_periodic_images_eV": 0.0, "near_atoms_angstrom": {"Sb245": [0.0, 0.0, 0.0], "O232": [1.63, -0.47, 1.08], "N151": [0.5, -0.48, -1.94], "N160": [-1.33, -1.6, -0.03], "O222": [-0.98, 1.63, -1.98], "Si186": [0.34, 1.01, -2.67], "O243": [-1.53, 2.48, 0.52], "Si192": [-0.59, -2.8, 0.92], "Si198": [1.48, -1.91, 1.79], "N162": [1.1, -2.94, 0.46], "N144": [-0.14, -2.11, 2.45], "H172": [3.16, 0.65, 0.19], "Si201": [-2.59, -1.72, -1.18], "Si193": [-1.28, 2.91, -1.03], "O228": [1.51, 2.01, -2.26], "O242": [-3.22, 0.72, 1.34], "Si195": [0.97, -1.62, -3.1]}}], "charges_tried_and_not_held_with_the_passivant": {"r²SCAN": {"−1": "an electron lay in the stack's own empty states, wholly or in part", "−2": "an electron lay in the stack's own empty states, wholly or in part"}}, "run_times": ["r²SCAN relaxation in our DFT code, 10 runs (243 to 244 atoms): 43 to 287 s each on 16 vCPUs (AMD EPYC, Intel Xeon).", "search of the defect's forms with the learned potential PET-MAD, 2 runs (243 atoms): 184 to 242 s each on 16 vCPUs (AMD EPYC).", "r²SCAN single point with a search for lower states in our DFT code, 4 runs (243 to 244 atoms): 87 to 115 s each on 16 vCPUs (AMD EPYC).", "r²SCAN rough single points on the proposed forms in our DFT code, 3 runs (243 atoms): 54 to 175 s each on 16 vCPUs (AMD EPYC, Intel Xeon).", "HSE06 relaxation in our DFT code (244 atoms): 251 s on 16 vCPUs (AMD EPYC).", "HSE06 single point with a search for lower states in our DFT code (244 atoms): 364 s on 32 vCPUs (AMD EPYC).", "HSE06 relaxation in our DFT code, 3 runs (243 atoms): 13 to 21 s each on one H200.", "HSE06 single point with a search for lower states in our DFT code, 3 runs (243 atoms): 30 to 39 s each on one H200.", "HISS single point with a search for lower states in our DFT code, 4 runs (243 to 244 atoms): 365 to 423 s each on 32 vCPUs (AMD EPYC).", "TASK single point with a search for lower states in our DFT code, 4 runs (243 to 244 atoms): 93 to 306 s each on 16 vCPUs (AMD EPYC, Intel Xeon).", "r²SCAN relaxation in our DFT code, 5 runs (243 atoms): 11 to 25 s each on one H100.", "r²SCAN single point with a search for lower states in our DFT code (243 atoms): 11 s on one H100.", "HSE06 relaxation in our DFT code (243 atoms): 19 s on one H100.", "HSE06 single point with a search for lower states in our DFT code (243 atoms): 29 s on one H100.", "HISS single point with a search for lower states in our DFT code (243 atoms): 44 s on one H100."]}